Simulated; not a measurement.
{"formula": "NiSnTeO6", "space_group": "P-31c", "property": "Mössbauer parameters", "of": {"nucleus": "119Sn"}, "method": {"name": "r²SCAN", "program": "dft", "known_error": "In our tests its isomer shifts missed 27 measured ones by 0.12 mm/s on average, and its splittings were typically a quarter off, and too large for tin(II)."}, "notes": ["The parameters are for atoms at rest. Velocities are for the γ ray of 23.87 keV. They are calculated without the U, on the structure and in the magnetic order that r²SCAN+U gave. The splitting has the sign of eQVzz, for the excited level's tabulated quadrupole moment Q of −132 mb (Stone, IAEA, INDC(NDS)-0833, 2021).", "The hyperfine field rests on the calculated magnetic order, leaves out its orbital and dipolar parts, and isn't given as a value. At Sb in Pd₂MnSb it was 15% too large (Phys. Rev. C 13, OSTI 7362589).", "The isomer shift is against CaSnO₃ or SnO₂, from the density at the nucleus by a straight line that is fitted to the measured shifts of 27 sites. How well it ranks similar crystals hasn't been tested.", "Spin–orbit coupling is left out, which can move the gradients at and beside Sn and Te. In our tests it moved some heavy elements' by next to nothing, and Bi's in Bi₂Se₃ by over half.", "The gradients are those of the magnetic state, whose order, uneven filling of the orbitals or slight distortion can give a site a gradient or an asymmetry that the structure's symmetry forbids.", "The remaining notes are on the crystal's structure and ground state.", "In our tests on oxides of divalent Mn or Ni, the gap in r²SCAN with a U was mostly too narrow, by up to 1.8 eV.", "r²SCAN+U can choose the wrong magnetic order, or give one to a crystal that really has none."], "values": {"sites": {"Sn": {"isomer_shift_mm_per_s": 0.16, "quadrupole_splitting_mm_per_s": -0.66, "Vzz_1e21_V_per_m2": 8.01, "asymmetry": 0, "Vzz_axis": "along c", "contact_hyperfine_field_T": null}}}, "structure": {"cell": {"a": 5.196, "c": 8.834}, "sites": [["Ni", "2b", 0, 0, 0], ["Sn", "2c", "1/3", "2/3", 0.25], ["Te", "2d", "2/3", "1/3", 0.25], ["O", "12i", -0.0189, 0.3392, 0.13]], "relaxed_in": "r²SCAN+U (U = 2.4 eV on Ni)", "starting_structure": "a guess, made by putting other elements into a known structure and scaling its cell"}, "ground_state": {"method": "r²SCAN+U", "program": "dft", "energy_above_hull_meV_per_atom": 94, "magnetic_order": "antiferromagnetic"}, "notes_on_the_results": {"notes": ["At Sn the calculation gives a contact hyperfine field of zero.", "By Löwdin's projections, Sn's valence shell holds 0.83 s and 1.46 p electrons, of which the p orbital along the axis of Vzz holds 0.47 electrons, and the two across it 0.50 each on average. These counts move charge from anions to cations, so they compare only between sites with like neighbours, and to about 0.03 electron. In our tests an imbalance of under 0.2 electron followed the gradient poorly. In a few test crystals an s electron was worth about +3.6 mm/s of shift, and a p electron −0.4.", "The remaining notes are on the crystal's structure and ground state.", "The crystal lies 94 meV per atom above another structure of this formula, one built by analogy with a form of NiPtTeO₆, in space group P4_2nm."]}, "run_times": {"this_property": ["r²SCAN single point (18 atoms, 48 k-points, spin-polarised): 13 s on 4 vCPUs (AMD EPYC).", "r²SCAN single point (18 atoms, 245 k-points, spin-polarised): 11 s on 16 vCPUs (AMD EPYC).", "r²SCAN single point with electric field gradients (18 atoms, 245 k-points, spin-polarised): 19 s on 16 vCPUs (AMD EPYC).", "r²SCAN single point (18 atoms, 245 k-points, spin-polarised): 31 s on 16 vCPUs (AMD EPYC).", "Together these used 17 vCPU-minutes."]}}